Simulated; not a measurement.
{"formula": "Sr3Ga2O6", "space_group": "I4/mmm", "property": "surface energy and band edges", "of": {"face": "(1 0 1)", "termination": "GaO, with O at 0.39 Å beneath it as cut"}, "method": {"name": "r²SCAN on a slab, with HSE06 for the band edges that are marked so", "program": "dft", "known_error": "In our tests on ten faces, ionisation energies were on average 0.4 eV off in HSE06 and 0.8 in r²SCAN, and up to 1.1 and 1.7 too low (MgO), and seven faces' affinities 0.3 and 0.4 eV off on average, and up to 0.9 and 1.2; the surface energy is untested."}, "notes": ["The cut breaks 20.2 Sr–O (2.57 to 2.75 Å) and 5.1 Ga–O (1.96 Å) bonds per nm², for the two new faces together.", "The slab is bare and stoichiometric. A learned potential (PET-OMat) chose its cut and starting positions, from which r²SCAN relaxed it, with its middle held. A reconstruction may have been missed.", "The remaining notes are on the crystal's structure and ground state.", "The gap in r²SCAN is typically 20 to 30% too narrow, by our tests."], "values": {"surface_energy_J_per_m2": 0.93, "ionisation_energy_eV": 4.75, "electron_affinity_eV": 2.97, "ionisation_energy_hse06_eV": 5.47, "electron_affinity_hse06_eV": 2.62, "gap_at_face_eV": 1.78, "tensile_surface_stress_averaged_over_directions_N_per_m": 2.1, "outer_atoms_move_out_from_slab_middle_A": {"Ga": -0.16, "O": 0.09}}, "structure": {"cell": {"a": 3.851, "c": 20.169}, "sites": [["Sr", "2a", 0, 0, 0], ["Sr", "4e", 0, 0, 0.1816], ["Ga", "4e", 0, 0, 0.3962], ["O", "4e", 0, 0, 0.3037], ["O", "8g", 0, 0.5, 0.0845]], "relaxed_in": "r²SCAN", "starting_structure": "a calculated one from the Open Quantum Materials Database", "slab": {"atoms": 55, "thickness_A": 18.9, "surface_cell": {"a": 3.85, "b": 10.45, "gamma": 100.6}}}, "ground_state": {"method": "r²SCAN", "program": "dft", "energy_above_hull_meV_per_atom": 16, "magnetic_order": "none"}, "run_times": {"this_property": ["The learned potential PET-OMat, first guess at the structure, which DFT may not use (11 atoms): 14 s on 4 vCPUs (AMD EPYC).", "The learned potential PET-OMat, screening and relaxations of candidate slabs, 3 runs (at most 128 atoms): from 41 s (1 face) to 7.4 min (13 faces) on 16 vCPUs (AMD EPYC), summing to 10 min.", "r²SCAN relaxation in a fixed cell, 6 runs (cell with vacuum): from 5 s (22 atoms, 25 k-points, 4 steps) to 72 s (66 atoms, 12 k-points, 7 steps) on 16 vCPUs (AMD EPYC), summing to 2.9 min.", "r²SCAN single point, 9 runs: from 8 s (11 atoms, 108 k-points) to 30 s (33 atoms, 12 k-points, cell with vacuum) on 4 vCPUs (AMD EPYC), summing to 2.6 min.", "r²SCAN single point, 7 runs: from 25 s (44 atoms, 10 k-points, cell with vacuum) to 4.0 min (66 atoms, 75 k-points, cell with vacuum) on 16 vCPUs (AMD EPYC), summing to 8.6 min.", "r²SCAN single point with band energies, 3 runs (cell with vacuum): from 19 s (33 atoms, 36 k-points, bands at 23 k-points) to 2.4 min (66 atoms, 24 k-points, bands at 24 k-points) on 16 vCPUs (AMD EPYC), summing to 3.4 min.", "r²SCAN single point with band energies, 2 runs (11 atoms, bands at 1 k-point): 7 s (72 k-points) and 7 s (49 k-points) on 4 vCPUs (AMD EPYC).", "HSE06 single point with band energies (11 atoms, 72 k-points, bands at 1 k-point): 12 s on 16 vCPUs (AMD EPYC).", "HSE06 single point, 3 runs (cell with vacuum): from 59 s (22 atoms, 16 k-points) to 15 min (44 atoms, 10 k-points) on 16 vCPUs (AMD EPYC), summing to 25 min.", "Together these used 14 vCPU-hours.", "These runs were for 3 cuts of its faces together."]}}